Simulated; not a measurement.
{"formula": "Y4MnGa12", "space_group": "Im-3m", "property": "relaxed structure and formation energy", "method": {"name": "r²SCAN", "program": "dft", "known_error": "On magnetic metals in our tests, it missed measured formation enthalpies by 0.08 eV per atom and volumes by 2% on average. Its competing phases and elements may have used any of our builds. Put on one zero, their energies agreed within 0.13 meV per atom in nine of ten, but about one magnetic run in fifty ended in another state."}, "notes": ["A learned potential took the relaxation's first steps, and DFT finished it. No distortion of lower symmetry was looked for, except any that an order of spins or orbitals brings, so the crystal may be unstable against one.", "The hull is built from a list of measured and predicted phases of these elements, in the same method. Most of those were relaxed by a learned potential and then loosely by DFT, which in a few left the potential's cell as it was.", "In our tests the cohesive energies of 22 transition metals missed by 0.4 eV per atom on average, and a compound carries its elements' errors in proportion.", "The states at the Fermi level are averaged over about 0.1 eV.", "A label such as Ga1 counts that element's sites, in the structure's order.", "The formation energy is relative to hcp Y (ferromagnetic in r²SCAN, unlike the real metal; the moments lower that metal by about 40 meV per Y atom), antiferromagnetic δ-Mn (lower in r²SCAN than its usual form) and α-Ga.", "Our list of phases has no other structure of this formula, so none was compared.", "A non-collinear magnetic order, of which none was calculated, may be lower.", "r²SCAN can give a metal moments that are too large, or that the real one lacks, and can choose the wrong order."], "structure": {"cell": {"a": 8.576}, "sites": [["Y", "8c", 0.25, 0.25, 0.25], ["Mn", "2a", 0, 0, 0], ["Ga", "12d", 0.25, 0, 0.5], ["Ga", "12e", 0.2927, 0, 0]], "relaxed_in": "r²SCAN", "before_relaxation": {"source": "a calculated one from the Alexandria database", "space_group": "Im-3m", "cell": {"a": 8.625}, "sites": [["Y", "8c", 0.25, 0.25, 0.25], ["Mn", "2a", 0, 0, 0], ["Ga", "12d", 0.25, 0, 0.5], ["Ga", "12e", 0.2878, 0, 0]]}}, "values": {"formation_energy_eV_per_atom": -0.57, "energy_above_hull_meV_per_atom": 18, "cohesive_energy_eV_per_atom": 3.73, "band_gap_eV": 0.0, "states_at_fermi_level_per_eV_per_atom": 0.26, "unenhanced_sommerfeld_coefficient_mJ_per_K2_per_mol_of_atoms": 0.62, "density_g_per_cm3": 6.57, "volume_Å3_per_atom": 18.55, "magnetic_order": "ferromagnetic", "kind_of_order_is_decided_in_this_method": true, "net_moment_μB_per_formula_unit": 2.45, "dimensions_of_bonding": 3, "is_polar": false, "nearest_neighbours_Å": {"Mn–Ga": 2.51, "Ga–Ga": 2.79, "Y–Ga": 3.03}, "neighbours": {"Y": "12 Ga (6 at 3.03 and 6 at 3.05 Å) [cuboctahedron]", "Mn": "6 Ga at 2.51 Å [octahedron]", "Ga1": "8 Ga (4 at 2.79 and 4 at 3.03 Å) and 4 Y at 3.03 Å [cuboctahedron]", "Ga2": "1 Mn at 2.51 Å, 4 Ga at 2.79 Å and 4 Y at 3.05 Å"}, "shortest_distances_of_other_pairs_Å": {"Y–Mn": 3.71}, "lowest_mixture_of_other_formulas": [{"formula": "Y2Ga5", "space_group": "C2/m", "share_of_atoms": 0.549, "formation_energy_eV_per_atom": -0.669, "structure_is_by_analogy": true}, {"formula": "Y2MnGa6", "space_group": "Fm-3m", "share_of_atoms": 0.353, "formation_energy_eV_per_atom": -0.586, "structure_is_by_analogy": true}, {"formula": "MnGa4", "space_group": "Im-3m", "share_of_atoms": 0.098, "formation_energy_eV_per_atom": -0.14, "structure_is_from": "the Materials Project"}], "energy_above_that_mixture_meV_per_atom": 18}, "notes_on_the_results": {"notes": ["The relaxed crystal is itself among the listed phases, one from Alexandria."]}, "run_times": {"relaxation_and_ground_state": ["The learned potential PET-OMat, first guess at the structure, which DFT may not use (17 atoms): 10 s on 4 vCPUs (AMD EPYC).", "r²SCAN single point, 5 runs (17 atoms): from 9 s (5×5×5 k-mesh, light settings) to 19 s (128 k-points, spin-polarised, light settings) on 4 vCPUs (AMD EPYC), summing to 75 s.", "r²SCAN single point, 6 runs (spin-polarised): from 8 s (17 atoms, 7×7×7 k-mesh) to 69 s (34 atoms, 128 k-points) on 16 vCPUs, summing to 2.9 min.", "r²SCAN relaxation, 2 runs (spin-polarised, 5 steps): 11 s (17 atoms, 5×5×5 k-mesh) and 51 s (34 atoms, 75 k-points) on 16 vCPUs.", "r²SCAN relaxation, 2 runs (34 atoms, spin-polarised, 4 steps): 3.9 min (75 k-points) and 9.2 min (144 k-points) on 32 vCPUs (AMD EPYC).", "r²SCAN single point, 2 runs (34 atoms, 144 k-points, spin-polarised): 6.5 to 6.7 min each on 16 vCPUs (AMD EPYC).", "r²SCAN single point with band energies (17 atoms, 256 k-points, bands at 47 k-points, spin-polarised): 22 s on 16 vCPUs (AMD EPYC).", "Together these used 12 vCPU-hours."]}}